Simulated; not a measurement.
{"formula": "MnFeRh4Ga2", "space_group": "P4/mmm", "property": "magnetic ground state among collinear orders", "method": {"name": "r²SCAN", "program": "dft", "known_error": "On metals of V to Ni other than oxides and halides in our tests, it told rightly whether a magnet has a net moment or is an antiferromagnet in 82 of 96, made strong magnets' net moments 14% too large on average, and gave moments to 13 of 22 that have no magnetic order. Its competing phases and elements may have used any of our builds. Put on one zero, their energies agreed within 0.13 meV per atom in nine of ten, but about one magnetic run in fifty ended in another state."}, "notes": ["The moments are spins alone, and a site's is that within a sphere whose radius is about 0.4 of its atom's shortest bond.", "A label such as Ga2 counts that element's sites, in the structure's order.", "The polarisation is averaged over about 0.1 eV.", "Moments that are too large can reverse the polarisation's sign, as they do in iron.", "In our tests r²SCAN made most magnetic metals' net moments too large, a few by over half. A weak moment can be several times too large, and even a large one may not be real."], "caution": "Some of these results are doubtful; see the notes after them.", "structure": {"cell": {"a": 4.244, "c": 6.006}, "sites": [["Mn", "1a", 0, 0, 0], ["Fe", "1d", 0.5, 0.5, 0.5], ["Rh", "4i", 0, 0.5, 0.2544], ["Ga", "1b", 0, 0, 0.5], ["Ga", "1c", 0.5, 0.5, 0]], "relaxed_in": "r²SCAN", "starting_structure": "a calculated one from the Open Quantum Materials Database"}, "values": {"magnetic_order": "ferromagnetic", "kind_of_order_is_decided_in_this_method": true, "net_moment_μB_per_formula_unit": 9.09, "magnetisation_T": 0.98, "site_moments_μB": {"Mn": 3.86, "Fe": 3.4, "Rh": 0.51, "Ga2": -0.04}, "spin_polarisation_at_fermi_level_percent": 42, "list_of_orders": [{"order": "parallel spins", "energy_meV_per_magnetic_atom": 0}, {"order": "spins opposed in none of the Mn–Mn pairs at 4.24 Å, none of the Fe–Fe pairs at 4.24 Å and half of the Fe–Mn pairs at 4.25 Å", "energy_meV_per_magnetic_atom": 129}, {"order": "spins opposed in half of the Mn–Mn pairs at 4.24 Å, half of the Fe–Fe pairs at 4.24 Å and 1/4 of the Fe–Mn pairs at 4.25 Å", "energy_meV_per_magnetic_atom": 141}, {"order": "spins opposed in all of the Mn–Mn pairs at 4.24 Å, none of the Fe–Fe pairs at 4.24 Å and half of the Fe–Mn pairs at 4.25 Å", "energy_meV_per_magnetic_atom": 157}, {"order": "Fe opposed to Mn (spins opposed in none of the Mn–Mn pairs at 4.24 Å, none of the Fe–Fe pairs at 4.24 Å and all of the Fe–Mn pairs at 4.25 Å)", "energy_meV_per_magnetic_atom": 175}]}, "ground_state": {"method": "r²SCAN", "program": "dft", "energy_above_hull_meV_per_atom": 0}, "notes_on_the_results": {"notes": ["By their coarse meshes of k-points, the list's energies can be several meV off.", "This is the lowest state found from 11 collinear starts. The list's distances and energies, per Mn or Fe atom, are from rougher runs with fewer k-points, on the structure relaxed from parallel spins. With the two compared states relaxed and with the full k-points, the best other state lies 127 meV per Mn or Fe atom higher. The list leaves out further states, from +150 up.", "It isn't a half-metal: the minority spin has a gap of 0.16 eV, but the Fermi level lies 0.27 eV below it."]}}